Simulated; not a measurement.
{"formula": "Pt3CuZn2", "space_group": "P4/mmm", "property": "relaxed structure and formation energy", "method": {"name": "r²SCAN", "program": "our DFT code", "known_error": "On alloys and other crystals with few anions or none in our tests, it missed measured formation enthalpies by 0.05 eV per atom and volumes by 1.5% on average. Its competing phases and elements may have used one too. Put on one zero, their energies agreed within 0.13 meV per atom in nine of ten, but about one magnetic run in fifty ended in another state."}, "notes": ["A learned potential took the relaxation's first steps, and DFT finished it. No distortion of lower symmetry was looked for, except any that an order of spins or orbitals brings, so the crystal may be unstable against one.", "The values with spin–orbit coupling rest on a further run, with no atom moved. All the others leave it out. In our tests on six compounds, our DFT code and VASP differed by 0.01 eV per atom on average in the coupling's effect on the formation energy.", "The hull is built from a list of measured and predicted phases of these elements, in the same method. Most of those were relaxed by a learned potential and then loosely by DFT, which in a few left the potential's cell as it was.", "In our tests the cohesive energies of 22 transition metals missed by 0.4 eV per atom on average, and a compound carries its elements' errors in proportion.", "The states at the Fermi level are averaged over about 0.1 eV.", "A label such as Pt1 counts that element's sites, in the structure's order.", "The formation energy is relative to fcc Pt, fcc Cu and hcp Zn.", "Our list of phases has no other structure of this formula, so none was compared."], "structure": {"cell": {"a": 2.837, "c": 10.365}, "sites": [["Pt", "1a", 0, 0, 0], ["Pt", "2g", 0, 0, 0.3352], ["Cu", "1d", 0.5, 0.5, 0.5], ["Zn", "2h", 0.5, 0.5, 0.1699]], "relaxed_in": "r²SCAN", "before_relaxation": {"source": "a calculated one from the Alexandria database", "space_group": "P4/mmm", "cell": {"a": 2.859, "c": 10.563}, "sites": [["Pt", "1a", 0, 0, 0], ["Pt", "2g", 0, 0, 0.3356], ["Cu", "1d", 0.5, 0.5, 0.5], ["Zn", "2h", 0.5, 0.5, 0.1697]]}}, "values": {"formation_energy_eV_per_atom": -0.486, "energy_above_hull_meV_per_atom": 7, "cohesive_energy_eV_per_atom": 4.47, "band_gap_eV": 0.0, "states_at_fermi_level_per_eV_per_atom": 0.28, "unenhanced_sommerfeld_coefficient_mJ_per_K2_per_mol_of_atoms": 0.67, "density_g_per_cm3": 15.52, "volume_Å3_per_atom": 13.9, "magnetic_order": "none", "formation_energy_with_spin_orbit_eV_per_atom": -0.458, "band_gap_with_spin_orbit_eV": 0.0, "states_at_fermi_level_with_spin_orbit_per_eV_per_atom": 0.29, "dimensions_of_bonding": 3, "is_polar": false, "nearest_neighbours_Å": {"Pt–Cu": 2.63, "Pt–Zn": 2.64}, "neighbours": {"Pt1": "8 Zn at 2.67 Å and 4 Pt at 2.84 Å [cuboctahedron]", "Pt2": "4 Cu at 2.63 Å, 4 Zn at 2.64 Å and 4 Pt at 2.84 Å [cuboctahedron]", "Cu": "8 Pt at 2.63 Å and 4 Cu at 2.84 Å [cuboctahedron]", "Zn": "8 Pt (4 at 2.64 and 4 at 2.67 Å) and 4 Zn at 2.84 Å [cuboctahedron]"}, "shortest_distances_of_other_pairs_Å": {"Cu–Zn": 3.42}, "lowest_mixture_of_other_formulas": [{"formula": "Pt4CuZn3", "space_group": "I4/mmm", "share_of_atoms": 0.889, "formation_energy_eV_per_atom": -0.532, "structure_is_from": "Alexandria"}, {"formula": "PtCu", "space_group": "R-3m", "share_of_atoms": 0.111, "formation_energy_eV_per_atom": -0.184, "structure_is_from": "the Materials Project"}], "energy_above_that_mixture_meV_per_atom": 7}, "notes_on_the_results": {"notes": ["The relaxed crystal is itself among the listed phases, one from Alexandria.", "No lower state came from starting with parallel spins."]}, "run_times": {"relaxation_and_ground_state": ["The learned potential PET-MAD, first guess at the structure, which DFT may not use (6 atoms): 12 s on 4 vCPUs (AMD EPYC).", "Our DFT code, r²SCAN single point, 5 runs (6 atoms): from 6 s (392 k-points, light settings) to 15 s (1,014 k-points) on 4 vCPUs (AMD EPYC), summing to 49 s.", "Our DFT code, r²SCAN relaxation (6 atoms, 486 k-points, 5 steps): 15 s on 4 vCPUs (AMD EPYC).", "Our DFT code, r²SCAN relaxation (6 atoms, 1,014 k-points, 4 steps): 10 s on 16 vCPUs (AMD EPYC).", "Our DFT code, r²SCAN single point with band energies (6 atoms, 512 k-points, bands at 256 k-points): 22 s on 4 vCPUs (AMD EPYC).", "Our DFT code, r²SCAN single point with density of states (6 atoms, 200 k-points, 1,600-point k-mesh for the density of states): 11 s on 4 vCPUs (AMD EPYC).", "Our DFT code, r²SCAN+SOC single point with density of states (6 atoms, 200 k-points, 1,600-point k-mesh for the density of states): 13 s on 16 vCPUs (AMD EPYC).", "Together these used 13 vCPU-minutes."]}}